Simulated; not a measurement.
{"formula": "MgSn(BO3)2", "space_group": "R-3", "property": "spin–orbit splittings at the band edges", "method": {"name": "r²SCAN with spin–orbit coupling", "program": "dft", "known_error": "In our tests on 11 semiconductors with no atom heavier than tellurium, r²SCAN's split-off energies were typically 5% under the measured ones (in Carrier and Wei, arXiv:cond-mat/0403409), while its gaps are usually too narrow, and its spin splittings have had only one test against measurement (Sakano et al., arXiv:1205.3005)."}, "notes": ["The bands, and so the gap, were made self-consistent with spin–orbit coupling, with no atom moved.", "The crystal has an inversion, which with time reversal keeps every level twofold, so no band's spins are split.", "Coordinates of k are in the reciprocal axes of the conventional cell.", "The remaining notes are on the crystal's structure and ground state.", "The gap in r²SCAN is typically 20 to 30% too narrow, by our tests."], "values": {"r²SCAN_gap_without_the_coupling_eV": 4.68, "r²SCAN_gap_with_the_coupling_eV": 4.68, "valence_top_at": "near k = (0.33, 0.24, 0.05)", "conduction_bottom_at": "Γ", "valence_spin_splitting_meV": 0, "valence_spin_splitting_coefficient_α_eV_Å": 0, "conduction_spin_splitting_meV": 0, "conduction_spin_splitting_coefficient_α_eV_Å": 0}, "structure": {"cell": {"a": 4.715, "c": 14.935}, "sites": [["Mg", "3a", 0, 0, 0], ["Sn", "3b", 0, 0, 0.5], ["B", "6c", 0, 0, 0.248], ["O", "18f", 0.0023, 0.2931, 0.2485]], "relaxed_in": "r²SCAN", "starting_structure": "a calculated one from the Materials Project"}, "ground_state": {"method": "r²SCAN", "program": "dft", "energy_above_hull_meV_per_atom": 0, "magnetic_order": "none"}, "notes_on_the_results": {"notes": ["Without the coupling, neither edge is a threefold level that lies clear of the other bands, so no split-off energy is given."]}, "run_times": {"this_property": ["r²SCAN+SOC single point with band energies (10 atoms, 100 k-points, with a search for the band edges): 26 s on 16 vCPUs (AMD EPYC)."]}}